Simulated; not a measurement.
{"material": "ZrO2 with Mg on 6.25% of the cation sites and Nb on 12.5% of the cation sites, stress-free", "series": ["Fluorite oxides with 2 Mg on cation sites and 4 Nb on cation sites, in a cell of 32 formula units, stress-free: the host changes", "ZrO2 with n Mg on cation sites and 2n Nb on cation sites, in a cell of 32 formula units, stress-free: the number n changes", "ZrO2 with 2 X on cation sites and 4 Nb on cation sites, in a cell of 32 formula units, stress-free: the element X changes"], "method": "Plane-wave PAW DFT in our DFT code, with static nuclei, in a neutral periodic cell of 32 formula units, Zr26Nb4Mg2O64. Structures were searched with the learned potential PET-MAD, which also proposed the steps, and relaxed on r²SCAN+rVV10's forces at the k-point (¼, ¼, ¼). Values in r²SCAN, PBEsol and LDA are each relaxed again in that functional, on its own lattice, and HSE06's are single points on the r²SCAN+rVV10 structures. Energies, gaps and charges are taken on four k-points that include Γ, after a search for lower electronic states, which also tries spin in the main method, and in the others if the gap is narrow. A gap is between the last filled and the first empty level there, a defect's included. The smooth cutoff is centred at 570 eV, or 510 eV in HSE06. The cell's edges are free and its angles held. The polar phase's long axis is a, its polar and spacer layers alternate along b, and its polar axis is c. Space groups are those of the pure oxides. The starting state was tested for a plateau by relaxing its atoms further, towards 0.001 eV/Å, and then its cell if they moved, and any fall of over 0.5 meV per formula unit was kept. The reversed states and any minimum on a route weren't tested so. The cations are in one fixed quasi-random arrangement. Coordinations are Hoppe's effective ones, with their weighted bond lengths. The dopants' and vacancies' sites aren't searched again in the reversed state, so it can differ in energy. Uniform reversal is a climbing elastic band on which the rows of anions along c are held in step, as is the ions' net shift along a and b. The atoms are otherwise free. A barrier is its top over the starting state. That top wasn't tested for a second unstable direction, so a lower way may lie beside it. The polarisation is half the charge that a reversal moves along c, by Berry phases. Those phases, and the images' and the reversed state's energies, are at (¼, ¼, ¼). The steepest slope is the field along c at which the band's own path would run downhill throughout. Nothing is relaxed in a field, so it only estimates the intrinsic coercive field. Real films switch by nuclei and moving walls, at lower fields. The free path holds no atoms, and its barrier depends on the cell's size. It was searched with PET-MAD, on which its way between the saddles rests. The other methods have only the saddle that is highest in the main one.", "known_errors": ["The checks against measurements give mean differences, for r²SCAN+rVV10 unless another method is named. Our marks were set beforehand. A value's is in brackets, and changes between compositions or stresses have to be within 50% of their size, with 80% going the right way.", "The polarisation by the tetragonal route, against spontaneous ones inferred from Y-doped HfO2 films: 12% off on 3 values (mark 20%). This met our marks.", "That polarisation, against √3 times the remanent one of (111) HfO2 films with Ce, Y or Zr: 2.1 times as large on 5 values (mark 20%); the changes are 46% off; 2 of 2 go the right way. This missed our marks. A remanent value counts only the part of a film that is polar and switches.", "The steepest slope of a uniform reversal's energy against its polarisation, on the route where it's least, against the coercive fields along c of (111) HfO2 films with Ce, Y or Zr: 7.7 times as large on 5 values (mark 50%). This missed our marks. Films switch by nuclei and moving walls.", "Barriers have no measured values. Other dopants weren't checked, nor the effects of vacancies or strain.", "VASP's r²SCAN+rVV10 differs by 4% on 22 barriers (of 74 meV per formula unit on average).", "In undoped crystals, on 24 barriers (of 106 meV per formula unit on average), the differences from the RPA are 5% for r²SCAN+rVV10, 7% for r²SCAN, 5% for PBEsol, 9% for LDA and 12% for HSE06.", "The free path is searched twice, the second time harder, and the lower sound one is kept. ", "Our DFT code warns that the Berry phases' mesh is coarse, but 2×2×4 k-points changed 15 polarisations by 0.3% at most.", "Another quasi-random arrangement of the dopants changed 48 uniform barriers by 11% on average, and 37 meV per formula unit at most."], "doubts": ["Some of these results are doubtful; see the notes after them."], "starting_state": {"r²SCAN+rVV10": {"a_b_c_A": [5.255, 5.027, 5.061], "volume_per_cation_site_A3": 33.43, "by_element": {"Nb": {"coordination": 6.3, "bond_A": 2.037, "bader_charge_e": 2.87}, "Zr": {"coordination": 6.6, "bond_A": 2.139, "bader_charge_e": 2.69}, "Mg": {"coordination": 6.2, "bond_A": 2.151, "bader_charge_e": 1.78}, "O": {"coordination": 3.3, "bond_A": 2.123, "bader_charge_e": -1.33}}, "mean_anion_shifts_from_fluorite_A": {"tetragonal_along_a": 0.363, "polar_along_c": 0.276, "antipolar_along_c": 0.284}}, "gap_eV": {"r²SCAN+rVV10": 3.36, "HSE06": 4.42}}, "uniform_reversal": {"by the tetragonal structure": {"motion": "The threefold oxygens go back through their fluorite sites, and the same layers end polar.", "barrier_meV_per_formula_unit": {"r²SCAN+rVV10": 31.3, "r²SCAN": 27.9, "PBEsol": 33.0, "LDA": 33.1, "HSE06": 27.0}, "polarisation_uC_per_cm2": {"r²SCAN+rVV10": 52.3, "r²SCAN": 49.0, "PBEsol": 53.3, "LDA": 55.9}, "steepest_slope_as_a_field_there_and_back_MV_per_cm": {"r²SCAN+rVV10": [6.8, 9.7], "r²SCAN": [6.2, 8.9], "PBEsol": [7.3, 9.6], "LDA": [7.7, 10.6]}, "reversed_state's_energy_meV_per_formula_unit": {"r²SCAN+rVV10": -7.4, "r²SCAN": -8.0, "PBEsol": -6.7, "LDA": -6.1}, "r²SCAN+rVV10": {"tetragonal_minimum": "yes", "anions'_mean_travel_against_the_cations_A": 0.552, "effective_charge_of_an_anion_over_that_travel_e": -1.98, "images": {"charge_switched_uC_per_cm2": [0.0, 7.7, 15.6, 23.8, 32.8, 41.8, 50.8, 61.2, 72.2, 80.8, 88.6, 96.4, 104.7], "energy_meV_per_formula_unit": [0.0, 5.3, 16.1, 26.0, 29.4, 25.9, 21.2, 26.1, 31.4, 27.0, 13.5, -1.0, -7.4], "largest_force_left_eV_per_A": 0.04}}, "top": {"r²SCAN+rVV10": {"a_b_c_A": [5.252, 5.056, 5.069], "volume_per_cation_site_A3": 33.65, "by_element": {"Nb": {"coordination": 5.3, "bond_A": 1.984, "bader_charge_e": 2.87}, "Zr": {"coordination": 6.3, "bond_A": 2.131, "bader_charge_e": 2.69}, "Mg": {"coordination": 4.9, "bond_A": 2.072, "bader_charge_e": 1.77}, "O": {"coordination": 3.0, "bond_A": 2.105, "bader_charge_e": -1.33}}, "mean_anion_shifts_from_fluorite_A": {"tetragonal_along_a": 0.334, "polar_along_c": -0.098, "antipolar_along_c": -0.106}}, "gap_eV": {"r²SCAN+rVV10": 3.54, "HSE06": 4.62}}}, "with the layers changing roles": {"motion": "The spacer layers turn polar as the polar ones turn into spacers. Halfway is the Pbcn structure, or the tetragonal one where the antipolar shift vanishes.", "barrier_meV_per_formula_unit": {"r²SCAN+rVV10": 71.9, "r²SCAN": 43.5, "HSE06": 30.2}, "HSE06_along_the_band": {"about": "The r²SCAN+rVV10 top is image 6, where the start is 0. HSE06 was run on each inner image whose r²SCAN+rVV10 energy over the start is positive and exceeds 80% of HSE06's at that top, and its highest counts as its top. Its own path wasn't relaxed.", "energy_by_image_meV_per_formula_unit": {"2": 17.6, "3": 27.1, "4": 30.2, "5": 28.4, "6": 22.3, "7": 26.0, "8": 28.1, "9": 25.5, "10": 16.7}}, "another_way": "In r²SCAN+rVV10 this band keeps an antipolar shift halfway, as the Pbcn structure does. A second band to the same state, begun by the tetragonal structure, has a barrier of 35.7 meV per formula unit. So this route's other values aren't for the lowest way to that state.", "polarisation_uC_per_cm2": {"r²SCAN+rVV10": 52.7, "r²SCAN": 49.8, "PBEsol": 53.4, "LDA": 56.0}, "steepest_slope_as_a_field_there_and_back_MV_per_cm": {"r²SCAN+rVV10": [15.0, 8.8]}, "reversed_state's_energy_meV_per_formula_unit": {"r²SCAN+rVV10": 0.7, "r²SCAN": 0.4, "PBEsol": 1.1, "LDA": 1.0}, "no_field": "In r²SCAN, PBEsol and LDA the band takes another way, or is too irregular for one.", "antipolar_shift_near_halfway_A": {"r²SCAN+rVV10": 0.24, "r²SCAN": 0.33, "PBEsol": 0.05, "LDA": 0.02}, "r²SCAN+rVV10": {"anions'_mean_travel_against_the_cations_A": 0.552, "effective_charge_of_an_anion_over_that_travel_e": -1.99, "images": {"charge_switched_uC_per_cm2": [0.0, 11.1, 24.8, 42.0, 53.1, 57.0, 56.2, 59.9, 64.9, 72.5, 83.0, 94.7, 105.5], "energy_meV_per_formula_unit": [0.0, 8.9, 26.3, 40.9, 56.4, 66.7, 72.0, 68.7, 61.6, 48.6, 29.9, 10.2, 0.7], "largest_force_left_eV_per_A": 0.07}}, "top": {"r²SCAN+rVV10": {"a_b_c_A": [5.563, 4.995, 5.138], "volume_per_cation_site_A3": 35.7, "by_element": {"Nb": {"coordination": 5.4, "bond_A": 1.976, "bader_charge_e": 2.89}, "Zr": {"coordination": 5.6, "bond_A": 2.091, "bader_charge_e": 2.69}, "Mg": {"coordination": 5.9, "bond_A": 2.107, "bader_charge_e": 1.77}, "O": {"coordination": 2.8, "bond_A": 2.072, "bader_charge_e": -1.33}}, "mean_anion_shifts_from_fluorite_A": {"tetragonal_along_a": 0.508, "polar_along_c": -0.018, "antipolar_along_c": 0.32}}, "gap_eV": {"r²SCAN+rVV10": 3.84, "HSE06": 4.92}}}, "across the cation planes": {"motion": "The threefold oxygens go on through a plane of cations, by the Pbcm structure. That moves charge the opposite way to the other two routes.", "barrier_meV_per_formula_unit": {"r²SCAN+rVV10": 128.7, "r²SCAN": 140.8, "PBEsol": 132.8, "LDA": 129.6, "HSE06": 159.2}, "polarisation_uC_per_cm2": {"r²SCAN+rVV10": 68.7, "r²SCAN": 71.3, "PBEsol": 68.5, "LDA": 67.8}, "steepest_slope_as_a_field_there_and_back_MV_per_cm": {"r²SCAN+rVV10": [13.5, 15.1], "r²SCAN": [14.3, 16.1], "PBEsol": [14.2, 15.7], "LDA": [14.1, 15.2]}, "reversed_state's_energy_meV_per_formula_unit": {"r²SCAN+rVV10": 5.1, "r²SCAN": 4.8, "PBEsol": 4.7, "LDA": 5.0}, "r²SCAN+rVV10": {"anions'_mean_travel_against_the_cations_A": 0.713, "effective_charge_of_an_anion_over_that_travel_e": -2.01, "images": {"charge_switched_uC_per_cm2": [0.0, 8.7, 19.3, 32.8, 49.7, 70.1, 88.1, 104.2, 118.0, 128.5, 137.5], "energy_meV_per_formula_unit": [0.0, 7.1, 30.2, 67.4, 108.6, 128.6, 114.9, 76.3, 35.4, 12.2, 5.1], "largest_force_left_eV_per_A": 0.04}}, "top": {"r²SCAN+rVV10": {"a_b_c_A": [5.271, 4.961, 4.995], "volume_per_cation_site_A3": 32.66, "by_element": {"Nb": {"coordination": 5.6, "bond_A": 1.995, "bader_charge_e": 2.85}, "Zr": {"coordination": 6.2, "bond_A": 2.13, "bader_charge_e": 2.67}, "Mg": {"coordination": 5.8, "bond_A": 2.129, "bader_charge_e": 1.77}, "O": {"coordination": 3.0, "bond_A": 2.097, "bader_charge_e": -1.32}}, "mean_anion_shifts_from_fluorite_A": {"tetragonal_along_a": 0.36, "polar_along_c": 0.639, "antipolar_along_c": 0.641}}, "gap_eV": {"r²SCAN+rVV10": 3.03, "HSE06": 4.04}}}}, "easiest_uniform_route": {"r²SCAN+rVV10": "by the tetragonal structure", "HSE06": "by the tetragonal structure", "note": "r²SCAN+rVV10 counts the second band with the layers changing roles. The other methods have only the first bands."}, "lowest_free_path_found": {"search": "PET-MAD relaxed 14 paths, towards 3 reversed states. The one that was kept, by its r²SCAN+rVV10 top, began as the route with the layers changing roles, taken as a moving front. It has 1 high summit in PET-MAD, of which r²SCAN+rVV10 refined 1. No path began from the second, lower band with the layers changing roles, which might have led to a lower one.", "barrier_meV_per_formula_unit": {"r²SCAN+rVV10": 26.9, "r²SCAN": 26.1, "PBEsol": 28.0, "LDA": 22.1, "HSE06": 27.1}, "r²SCAN+rVV10": {"barrier_eV_per_cell": 0.86, "barrier_over_the_lowest_uniform_one": 0.86, "rows_of_oxygen_at_the_top": {"under a fifth of the way": 4, "on their way": 5, "over four fifths of the way": 7}}, "top": {"r²SCAN+rVV10": {"a_b_c_A": [5.225, 5.057, 5.061], "volume_per_cation_site_A3": 33.43, "by_element": {"Nb": {"coordination": 5.4, "bond_A": 1.99, "bader_charge_e": 2.87}, "Zr": {"coordination": 6.4, "bond_A": 2.138, "bader_charge_e": 2.69}, "Mg": {"coordination": 5.4, "bond_A": 2.092, "bader_charge_e": 1.77}, "O": {"coordination": 3.1, "bond_A": 2.113, "bader_charge_e": -1.33}}, "mean_anion_shifts_from_fluorite_A": {"tetragonal_along_a": 0.312, "polar_along_c": -0.049, "antipolar_along_c": 0.063}}, "gap_eV": {"r²SCAN+rVV10": 3.53, "HSE06": 4.61}}}, "changes": {"from": "ZrO2, stress-free", "the barrier to uniform reversal by the tetragonal structure, in meV per formula unit": {"r²SCAN+rVV10": -10.9, "r²SCAN": -12.9, "PBEsol": -8.5, "LDA": -5.9, "HSE06": -14.1, "methods_agree_on_the_sign": "yes"}, "the barrier to uniform reversal with the layers changing roles, in meV per formula unit": {"r²SCAN+rVV10": -37.2, "r²SCAN": -35.7, "HSE06": -29.3, "methods_agree_on_the_sign": "yes among these, but there is no value in PBEsol and LDA", "note": "The other case's record lists a doubt on this."}, "the barrier to uniform reversal across the cation planes, in meV per formula unit": {"r²SCAN+rVV10": -0.4, "r²SCAN": -1.6, "PBEsol": -2.0, "LDA": -1.1, "HSE06": -4.6, "methods_agree_on_the_sign": "too close to tell"}, "the barrier on the lowest free path found, in meV per formula unit": {"r²SCAN+rVV10": -15.3, "r²SCAN": -14.7, "PBEsol": -13.6, "LDA": -16.2, "HSE06": -13.8, "methods_agree_on_the_sign": "yes", "note": "The two paths lead to different reversed states, by different routes, which the methods can rank differently. The two paths differ in kind, as only one has its rows in step at its top."}, "the polarisation that reverses by the tetragonal structure, in μC/cm²": {"r²SCAN+rVV10": -1.4, "r²SCAN": -2.7, "PBEsol": -1.2, "LDA": -0.5, "methods_agree_on_the_sign": "yes"}, "the polarisation that reverses across the cation planes, in μC/cm²": {"r²SCAN+rVV10": 2.2, "r²SCAN": 3.5, "PBEsol": 2.3, "LDA": 1.7, "methods_agree_on_the_sign": "yes"}}, "r²SCAN+rVV10_structure_at_the_top_by_the_tetragonal_structure": {"cell_A": [[10.504, 0.0, 0.0], [0.0, 10.112, 0.0], [0.0, 0.0, 10.138]], "fractional_positions": {"Nb": "0.9944 0.0090 0.0256; 0.4858 0.4877 0.5151; 0.5170 0.7367 0.7799; 0.7552 0.4896 0.2739", "Zr": "0.9968 0.0032 0.5221; 0.0123 0.2512 0.2718; 0.0096 0.2474 0.7739; 0.9953 0.5087 0.0304; 0.9944 0.4992 0.5195; 0.9989 0.7529 0.2711; 0.0144 0.7481 0.7747; 0.2600 0.0092 0.2714; 0.2594 0.9971 0.7637; 0.2511 0.2491 0.0275; 0.2431 0.2556 0.5149; 0.2580 0.5025 0.7765; 0.2446 0.7366 0.0276; 0.2400 0.7489 0.5105; 0.4902 0.0029 0.0294; 0.4938 0.0038 0.5171; 0.5059 0.2442 0.7753; 0.4902 0.4899 0.0372; 0.4992 0.7373 0.2833; 0.7477 0.0013 0.2805; 0.7558 0.0040 0.7764; 0.7359 0.2419 0.0267; 0.7465 0.2435 0.5200; 0.7668 0.5021 0.7795; 0.7396 0.7438 0.0364; 0.7446 0.7513 0.5311", "Mg": "0.2539 0.5030 0.2698; 0.5014 0.2420 0.2749", "O": "0.1437 0.1170 0.1450; 0.1045 0.1232 0.3964; 0.1505 0.1253 0.6485; 0.0970 0.1059 0.9002; 0.0845 0.3552 0.1167; 0.1519 0.3725 0.3786; 0.0899 0.3685 0.6310; 0.1694 0.3492 0.8697; 0.1380 0.6228 0.1551; 0.0827 0.6392 0.4105; 0.1596 0.6275 0.6523; 0.1082 0.6109 0.8997; 0.0798 0.8698 0.1176; 0.1511 0.8720 0.3726; 0.0917 0.8713 0.6329; 0.1769 0.8506 0.8709; 0.3960 0.1341 0.1498; 0.3507 0.1252 0.4046; 0.4026 0.1335 0.6475; 0.3531 0.1235 0.8975; 0.3349 0.3950 0.1267; 0.4127 0.3761 0.3933; 0.3388 0.3951 0.6270; 0.4126 0.3833 0.8829; 0.3988 0.6395 0.1413; 0.3469 0.6242 0.3990; 0.4211 0.6298 0.6505; 0.3586 0.6354 0.8913; 0.3307 0.8948 0.1139; 0.4043 0.8855 0.3701; 0.3364 0.8925 0.6121; 0.4322 0.8831 0.8601; 0.6495 0.0995 0.1364; 0.6082 0.1250 0.3964; 0.6504 0.1236 0.6482; 0.6031 0.1169 0.8962; 0.5951 0.3566 0.1402; 0.6621 0.3854 0.3915; 0.5843 0.3761 0.6304; 0.6631 0.3646 0.8828; 0.6471 0.6084 0.1697; 0.5866 0.6238 0.4281; 0.6649 0.6383 0.6759; 0.6000 0.6220 0.9125; 0.5831 0.8509 0.1304; 0.6500 0.8658 0.3886; 0.5858 0.8636 0.6382; 0.6743 0.8553 0.8802; 0.8995 0.1294 0.1376; 0.8559 0.1330 0.3885; 0.8990 0.1344 0.6397; 0.8533 0.1375 0.8931; 0.8373 0.3860 0.1363; 0.9049 0.3860 0.3752; 0.8370 0.3877 0.6282; 0.9192 0.3934 0.8788; 0.8889 0.6277 0.1543; 0.8306 0.6197 0.3956; 0.9079 0.6308 0.6478; 0.8577 0.6385 0.9040; 0.8398 0.8825 0.1409; 0.8981 0.8782 0.3950; 0.8437 0.8846 0.6429; 0.9252 0.8971 0.8900"}}, "notes_on_the_results": {"doubts": ["In PBEsol the band with the layers changing roles settled on another way than in r²SCAN+rVV10, so its top (36.7 meV per formula unit) isn't counted as this route's barrier.", "In LDA the band with the layers changing roles settled on another way than in r²SCAN+rVV10, so its top (33.3 meV per formula unit) isn't counted as this route's barrier.", "In r²SCAN+rVV10 the band with the layers changing roles turns sharply at its highest image, which thus wasn't climbing when the band ended. So that barrier is only that image's height, and may be no saddle's."]}, "run_times": ["tighter r²SCAN+rVV10 relaxations of the phases in our DFT code, 13 runs (96 atoms): 39 to 60 s each on 8 vCPUs (AMD EPYC 9755).", "one route's r²SCAN+rVV10 relaxations and elastic bands in our DFT code, with starts and steps from PET-MAD, 4 runs (96 atoms): 646 to 1,007 s each on 8 vCPUs (AMD EPYC 9755).", "a search for paths with PET-MAD, and its r²SCAN+rVV10 saddles in our DFT code, 2 runs (96 atoms): 881 to 2,001 s each on 16 vCPUs (AMD EPYC 9755).", "r²SCAN+rVV10 single points in our DFT code, with a search for lower electronic states and Bader charges (96 atoms): 1,780 s on 8 vCPUs (AMD EPYC 9755).", "the phases, bands and saddle relaxed again in r²SCAN, in our DFT code, with steps from PET-MAD (96 atoms): 1,654 s on 8 vCPUs (AMD EPYC 9755).", "tighter r²SCAN relaxations of the phases in our DFT code (96 atoms): 197 s on 8 vCPUs (AMD EPYC 9755).", "r²SCAN single points in our DFT code, with a search for lower electronic states (96 atoms): 856 s on 8 vCPUs (AMD EPYC 9755).", "the phases, bands and saddle relaxed again in PBEsol, in our DFT code, with steps from PET-MAD (96 atoms): 2,721 s on 8 vCPUs (AMD EPYC 9755).", "tighter PBEsol relaxations of the phases in our DFT code (96 atoms): 154 s on 8 vCPUs (AMD EPYC 9755).", "PBEsol single points in our DFT code, with a search for lower electronic states (96 atoms): 190 s on 8 vCPUs (AMD EPYC 9755).", "the phases, bands and saddle relaxed again in LDA, in our DFT code, with steps from PET-MAD (96 atoms): 1,828 s on 8 vCPUs (AMD EPYC 9755).", "tighter LDA relaxations of the phases in our DFT code (96 atoms): 133 s on 8 vCPUs (AMD EPYC 9755).", "LDA single points in our DFT code, with a search for lower electronic states (96 atoms): 167 s on 8 vCPUs (AMD EPYC 9755).", "HSE06 single points in our DFT code, with a search for lower electronic states, 2 runs (96 atoms): 54 to 58 s each on one H100.", "r²SCAN+rVV10 single points in our DFT code, with a search for lower electronic states and Berry phases (96 atoms): 2,206 s on 8 vCPUs (AMD EPYC 9755).", "r²SCAN single points in our DFT code, with a search for lower electronic states and Berry phases (96 atoms): 2,618 s on 8 vCPUs (AMD EPYC 9755).", "PBEsol single points in our DFT code, with a search for lower electronic states and Berry phases (96 atoms): 491 s on 8 vCPUs (AMD EPYC 9755).", "LDA single points in our DFT code, with a search for lower electronic states and Berry phases (96 atoms): 471 s on 8 vCPUs (AMD EPYC 9755).", "r²SCAN+rVV10 single points in our DFT code, with a search for lower electronic states, 3 runs (96 atoms): 189 to 219 s each on 8 vCPUs (AMD EPYC 9755)."]}